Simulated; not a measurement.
{"formula": "Ba3Rh2O9", "space_group": "R-3c", "property": "altermagnetism and spin splitting", "method": {"name": "r²SCAN", "program": "dft", "known_error": "Its classing of a given order agreed with a second analysis for all 137 antiferromagnets in our tests, so it is as sure as the calculated order and structure."}, "notes": ["The remaining notes are on the crystal's structure and ground state.", "r²SCAN can choose the wrong magnetic order, or give one to a crystal that really has none."], "caution": "The crystal's structure or ground state is in some doubt; see the notes after the results.", "structure": {"cell": {"a": 10.002, "c": 13.884}, "sites": [["Ba", "18e", 0.3337, 0, 0.25], ["Rh", "12c", 0, 0, 0.1494], ["O", "18e", 0.851, 0, 0.25], ["O", "36f", 0.0007, 0.1625, 0.4132]], "relaxed_in": "r²SCAN", "starting_structure": "a calculated one from the Alexandria database"}, "values": {"is_altermagnet": false, "largest_spin_moment_within_a_sphere_μB": 1.03, "best_other_order_less_best_altermagnet_meV_per_magnetic_atom": -45}, "ground_state": {"method": "r²SCAN", "program": "dft", "energy_above_hull_meV_per_atom": 0, "magnetic_order": "antiferromagnetic"}, "notes_on_the_results": {"notes": ["In the calculated order, spins are opposed in all of the Rh–Rh pairs at 2.79 Å. The real crystal's pattern can be another.", "It isn't an altermagnet, since an inversion takes one spin's atoms to the other's, which makes the two spins' bands the same at every k-point. Of the orders that were searched, the best altermagnet lies 45 meV per Rh higher. That compares the best order of each sort on the structure and k-points of the search's rougher runs, and so leaves out what each gains by relaxing.", "The remaining notes are on the crystal's structure and ground state.", "Without a U, the gap in r²SCAN of a compound with moments on an open d shell can be several times too narrow.", "The ground state leaves out spin–orbit coupling, which is strong on Rh, and can change or remove the moments, and with them the order and any gap."]}}